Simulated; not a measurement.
{"formula": "Ba3Ge2B6O16", "space_group": "P-1", "property": "quasiparticle band gap", "method": {"name": "G₀W₀ from r²SCAN, without phonons or spin–orbit coupling, but for the values that name the coupling", "program": "dft", "known_error": "In our tests on 11 crystals to which it gave over 7 eV, G₀W₀ from r²SCAN missed the measured band gap by 0.45 eV on average and by up to 0.9, and was too wide in all five oxides and too narrow in three of four fluorides."}, "notes": ["For the gap with spin–orbit coupling, each band edge is moved as the coupling moves it in r²SCAN.", "Excitons absorb light below this gap: by some tens of meV in a covalent semiconductor, by up to several tenths of an eV in an oxide, and by 1 to 4 eV where molecular ions or separate groups, such as NO₂⁻ or VO₄³⁻, hold them.", "The DFT code gives the quasiparticle levels, and our own scripts extrapolate them in plane waves and k-points and interpolate them onto a denser mesh of k-points.", "Coordinates of k are in the reciprocal axes of the conventional cell."], "values": {"band_gap_eV": 7.63, "gap_type": "indirect", "valence_top_at": "zone-boundary point k = (0, 0, 0.5)", "conduction_bottom_at": "Γ", "least_direct_gap_eV": 7.73, "least_direct_gap_at": "Γ", "numerical_error_eV": 0.07, "quasiparticle_weight_at_valence_top": 0.8, "quasiparticle_weight_at_conduction_bottom": 0.85, "gap_between_the_same_states_in_r²SCAN_eV": 5.08, "gap_between_the_same_states_with_bare_exchange_eV": 15.3, "band_gap_with_spin_orbit_eV": 7.63, "least_direct_gap_with_spin_orbit_eV": 7.73}, "structure": {"cell": {"a": 5.107, "b": 7.649, "c": 8.636, "alpha": 77.4, "beta": 77.34, "gamma": 88.23}, "sites": [["Ba", "1a", 0, 0, 0], ["Ba", "2i", 0.1185, 0.5788, 0.7406], ["Ge", "2i", 0.2708, 0.1696, 0.558], ["B", "2i", 0.3093, 0.7559, 0.2948], ["B", "2i", 0.4604, 0.3044, 0.9729], ["B", "2i", 0.4702, 0.0918, 0.2464], ["O", "2i", 0.0178, 0.7178, 0.3717], ["O", "2i", 0.1944, 0.3221, 0.9956], ["O", "2i", 0.2673, 0.1765, 0.3556], ["O", "2i", 0.2899, 0.9555, 0.6783], ["O", "2i", 0.3668, 0.9392, 0.2034], ["O", "2i", 0.3707, 0.6333, 0.1805], ["O", "2i", 0.4129, 0.7749, 0.9027], ["O", "2i", 0.4604, 0.7031, 0.4261]], "relaxed_in": "r²SCAN", "starting_structure": "a measured one from the Crystallography Open Database"}, "ground_state": {"method": "r²SCAN", "program": "dft", "energy_above_hull_meV_per_atom": 0, "band_gap_eV": 5.08, "magnetic_order": "none"}, "notes_on_the_results": {"notes": ["On 16 k-points, with the screening and the empty bands cut off at 100 eV, G₀W₀'s gap is an unconverged 7.26 eV. Extrapolating the mesh, from 8 and 16 points, changes that by −0.01 eV. Extrapolating the basis, by runs with harder PAW files and cutoffs of up to 260 eV on a coarser mesh, and by a remainder that is fitted to higher cutoffs in small cells, changes it by +0.37 eV. The numerical error is about ±0.07 eV, mostly from the basis.", "Leaving out phonons usually makes so wide a gap wider than the real one, but G₀W₀ itself can fall short here, and the two errors then partly cancel: against measured gaps with the phonons' narrowing removed, G₀W₀ from r²SCAN was 0.3 eV too narrow in MgO and 0.9 in LiF.", "Spin–orbit coupling changes r²SCAN's gap by under 0.02 eV."]}, "run_times": {"this_property": ["G₀W₀@r²SCAN quasiparticle energies with their ground state, 4 runs (27 atoms): from 24 s (2 k-points, 815 bands, 100 eV screening cutoff) to 87 s (2 k-points, 1,632 bands, 165 eV screening cutoff) on 4 vCPUs (AMD EPYC), summing to 3.6 min.", "G₀W₀@r²SCAN quasiparticle energies with their ground state, 2 runs (27 atoms): 20 s (16 k-points, 815 bands, 100 eV screening cutoff) and 85 s (2 k-points, 3,144 bands, 260 eV screening cutoff) on 16 vCPUs (AMD EPYC).", "r²SCAN single point with band energies (27 atoms, 36 k-points, bands at 6 k-points): 6 s on 16 vCPUs (AMD EPYC).", "r²SCAN+SOC single point with band energies (27 atoms, 36 k-points, with a search for the band edges over many further k-points): 16 s on 16 vCPUs (AMD EPYC).", "Together these used 48 vCPU-minutes."]}}